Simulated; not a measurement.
{"material": "amorphous SiO₂/largely crystalline HfO₂ with an oxide layer of 50% Be and 50% V, at 10.9×10¹⁴ cations/cm²", "family": "thinner and thicker dipole layers between amorphous silica and largely crystalline hafnia", "design": {"dopant": "V", "codopant": "Be", "share": 50, "cations": 12}, "added_cations_1e14_per_cm2": {"Be": 5.44, "V": 5.44}, "method": "Learned potentials made this structure. NEP89 quenched the two films, and PET-MAD relaxed them, and then, with every mass set to 25 u, melted the middle of the stack at 5000 K, held it at 3200 K for 4.5 ps, cooled it to 1400 K in 9 ps and then to 100 K, and relaxed it. r²SCAN at 500 eV (PAW, Γ point, dipole correction) then relaxed it for up to 12 steps, towards 0.12 eV/Å. Atoms tagged 0 stayed where the potentials put them, and those tagged 2 moved as one body. The undoped stacks' and crystalline oxides' values were calculated beforehand in the DFT code, with the same PAW files. A threshold shift is the vacuum step of a blank, which is the same stack with a layer of HfO₂, less this stack's. The blank's layer has as many cations as this one. What HSE06 adds to the blank is taken from a blank with eight. No cell was tested for whether bonds still join the silica to the hafnia.", "check_against_measurements": "At this dose the method failed its check. With La, Al and Y, mean shifts from the blank were 0.37 V off, where predicting no shift gives 0.29, though the three came out in the measured order. From the stack with no layer, which wasn't the check's zero, they were 0.20 V off. The measured values were interpolated or scaled from other doses, and the other elements and quantities are unchecked at this one. No measured shift was compared for Be. No measured shift was compared for V.", "limits": "There is no silicon channel, gate metal or fixed charge, and the layer was put at the interface by hand. The potentials have no explicit long-range electrostatics. PET-MAD's energies favour large dipoles more than r²SCAN's do, so it probably exaggerates differences between layers. The slab's free faces can set its gap. The melt's height is fixed by an assumed volume for each oxide, which the added thickness mostly repeats.", "note": "This is one small glass. Its step scatters from glass to glass by 0.6 to 1.2 V, depending on the layer, so only the mean of many is a prediction. A state's shares are as the DFT code divides it among the atoms, and another division would give other shares.", "zero_of_the_shifts": "The blank only adds HfO₂ to HfO₂, which should shift nothing, yet its vacuum step lies 0.41 ± 0.05 V from that of the stack with no layer, for an unknown cause. So the zero of these shifts is unsure by about that much, and those from the blank were mostly more negative than the measured ones. This layer's mean shift is negative from the blank and positive from the stack with no layer, so the calculation doesn't show which way it moves a threshold.", "threshold_shift_of_all_cells_V": {"mean": -0.042, "standard_error": 0.078, "cells": 124, "mean_from_the_stack_with_no_layer": 0.357}, "r2SCAN": {"vacuum_step_hafnia_less_silica_eV": -2.136, "slab_gap_eV": 1.447, "highest_filled_state_shares": {"O": 0.93, "Si": 0.03, "Hf": 0.0, "Be": 0.02, "V": 0.01}, "lowest_empty_state_shares": {"O": 0.26, "Si": 0.01, "Hf": 0.02, "Be": 0.0, "V": 0.71}, "threshold_shift_V": 0.611, "largest_force_left_eV_per_angstrom": 0.067, "dopants": {"Be": {"effective_coordination_number": 3.25, "oxygen_bond_angstrom": 1.567, "share_of_its_oxygens_on_Si": 0.33, "share_of_its_oxygens_on_Hf": 0.39}, "V": {"effective_coordination_number": 3.95, "oxygen_bond_angstrom": 1.729, "share_of_its_oxygens_on_Si": 0.17, "share_of_its_oxygens_on_Hf": 0.58}}, "Si_O_Si_bridges": 41, "oxygens_on_one_Si": 14, "O_O_bonds": 0}, "structure_from_the_learned_potentials": {"cell_angstrom": [10.5, 10.5, 30.0], "elements": "O O Si Si O O O O O Si O O O Si Si Si O O Si O Si O O Si O Si O Si O O O O O O O Si Si O Si O Si Si Si O O O Si Si O Si O O O O Si O O Si O O O O O O Si O O O O O Si O Hf O O O O Hf Hf Hf O O O O O Hf O Hf O Hf O O O O Hf Hf O O Hf O O O Hf Hf Hf O O O O Hf O O Hf O O Hf Hf O O O O O O O O Hf O Hf O O O O Hf O O O Hf Hf O Hf O O Hf O Be O O Be O O Be V V Be O O Be O O O O O V O O O V O O V O V Be O O O O", "tags": "010111000101001111101011001110110110000000100001010000011011101101010011221212221111212121112222121211121222112221121122122111121112122122211212111111111111111111111111111111111", "positions_angstrom": [[4.548, 9.423, 6.332], [9.963, 3.517, 9.317], [1.286, 8.733, 8.941], [0.733, 2.618, 9.743], [8.992, 0.196, 17.559], [8.906, 8.443, 19.692], [8.358, 1.677, 8.502], [8.595, 7.397, 7.795], [8.01, 4.345, 7.607], [4.279, 5.862, 10.273], [7.079, 8.586, 5.842], [0.545, 1.679, 11.024], [4.397, 6.359, 8.719], [4.321, 5.8, 7.222], [5.441, 8.405, 11.666], [5.114, 0.662, 11.002], [8.887, 8.159, 10.378], [9.03, 3.65, 11.852], [9.313, 5.195, 11.399], [0.946, 1.65, 8.484], [9.361, 7.133, 9.238], [2.76, 8.645, 8.253], [6.182, 1.194, 9.875], [4.723, 0.562, 17.021], [8.089, 6.135, 5.616], [7.242, 4.876, 6.263], [4.814, 9.562, 10.706], [3.613, 2.89, 9.8], [3.29, 10.472, 17.667], [6.336, 0.711, 5.36], [5.298, 6.887, 11.065], [2.89, 6.061, 11.083], [6.229, 2.314, 7.399], [4.535, 4.222, 10.15], [2.223, 4.918, 13.46], [0.662, 1.818, 6.873], [0.393, 9.435, 6.266], [3.767, 2.085, 8.334], [6.037, 2.273, 5.802], [2.039, 2.406, 6.297], [8.977, 3.139, 8.071], [6.831, 1.205, 8.4], [0.34, 0.119, 11.344], [0.237, 0.528, 5.967], [6.647, 10.227, 7.779], [4.456, 2.57, 5.661], [3.451, 2.866, 6.916], [8.568, 8.899, 11.78], [1.895, 8.942, 5.824], [1.745, 5.936, 12.23], [9.952, 2.892, 6.788], [6.951, 3.549, 5.29], [3.434, 4.455, 7.199], [9.718, 8.455, 5.673], [8.378, 7.651, 6.208], [3.83, 1.662, 10.815], [2.096, 3.468, 9.928], [3.227, 8.516, 6.679], [9.238, 10.352, 11.398], [0.427, 5.338, 11.558], [0.868, 10.499, 12.908], [3.613, 6.975, 6.352], [5.518, 0.761, 12.524], [7.974, 10.295, 15.252], [6.135, 9.835, 6.282], [8.969, 5.699, 9.876], [0.512, 7.299, 9.117], [3.095, 3.999, 16.237], [0.296, 9.447, 7.879], [5.799, 5.492, 6.656], [8.585, 3.106, 13.327], [1.174, 9.606, 10.338], [1.474, 0.064, 23.18], [5.308, 8.818, 22.701], [10.187, 7.908, 15.543], [0.105, 0.068, 24.653], [9.704, 5.588, 19.92], [9.31, 1.813, 24.28], [1.473, 7.064, 23.179], [9.31, 8.812, 24.283], [3.557, 5.323, 18.914], [1.209, 7.236, 20.996], [1.354, 9.154, 19.057], [6.533, 6.923, 20.983], [5.354, 7.067, 24.659], [2.522, 7.049, 19.476], [8.165, 0.063, 24.709], [5.215, 5.167, 20.475], [2.585, 1.814, 22.896], [7.799, 3.391, 18.192], [6.972, 1.841, 19.212], [4.0, 0.253, 20.326], [0.106, 7.066, 24.654], [8.165, 3.564, 24.707], [4.058, 8.812, 24.284], [6.722, 7.064, 23.185], [4.627, 8.506, 13.109], [0.058, 5.32, 22.696], [0.686, 8.742, 14.067], [7.833, 1.814, 22.897], [0.154, 0.268, 15.359], [9.385, 2.94, 19.338], [5.517, 1.816, 20.616], [1.473, 3.564, 23.18], [5.14, 8.626, 20.606], [8.165, 7.063, 24.71], [5.354, 0.066, 24.658], [7.834, 5.315, 22.896], [5.025, 7.76, 15.647], [0.199, 1.909, 20.417], [7.836, 8.813, 22.897], [5.354, 3.566, 24.659], [4.057, 5.313, 24.285], [6.065, 0.096, 17.706], [9.359, 0.329, 20.321], [4.058, 1.812, 24.286], [8.308, 8.247, 15.429], [4.028, 6.844, 20.89], [0.059, 8.818, 22.697], [5.307, 5.318, 22.702], [3.68, 8.61, 19.219], [0.105, 3.565, 24.652], [2.913, 3.565, 24.707], [4.189, 3.205, 20.008], [6.442, 8.566, 19.117], [7.646, 10.293, 19.094], [0.933, 3.711, 21.102], [6.723, 0.063, 23.186], [6.496, 10.436, 20.979], [6.404, 3.582, 21.162], [6.744, 5.106, 19.018], [2.913, 0.063, 24.708], [0.033, 9.069, 20.608], [0.058, 1.819, 22.694], [2.587, 8.814, 22.893], [6.973, 8.793, 11.994], [9.31, 5.314, 24.282], [6.722, 3.564, 23.185], [5.307, 1.819, 22.701], [3.039, 3.377, 18.336], [1.328, 0.129, 21.085], [2.912, 7.064, 24.706], [7.698, 6.979, 19.07], [2.585, 5.314, 22.895], [0.026, 4.982, 21.152], [1.909, 1.622, 19.116], [0.951, 6.521, 18.127], [9.36, 4.013, 15.804], [7.079, 2.702, 13.312], [1.684, 2.304, 14.3], [8.091, 5.732, 13.79], [1.885, 3.855, 14.831], [4.949, 3.685, 15.726], [5.806, 6.522, 15.074], [6.329, 3.628, 16.72], [8.818, 2.58, 16.466], [0.454, 1.238, 13.992], [7.244, 6.753, 14.608], [4.333, 2.139, 17.278], [0.461, 4.242, 15.556], [7.882, 7.562, 17.219], [5.13, 5.166, 14.932], [9.135, 0.825, 15.971], [9.239, 8.59, 13.25], [1.422, 7.367, 12.895], [9.116, 4.936, 17.282], [2.633, 10.404, 19.24], [1.11, 3.947, 18.325], [2.581, 8.826, 14.972], [4.229, 8.941, 14.752], [9.564, 1.965, 13.928], [10.469, 5.183, 18.376], [5.852, 1.909, 13.413], [4.68, 10.493, 15.479], [8.461, 6.106, 12.399], [4.89, 2.533, 14.553], [8.671, 4.408, 14.417]]}, "structure_after_r2SCAN": {"cell_angstrom": [10.5, 10.5, 30.0], "elements": "O O Si Si O O O O O Si O O O Si Si Si O O Si O Si O O Si O Si O Si O O O O O O O Si Si O Si O Si Si Si O O O Si Si O Si O O O O Si O O Si O O O O O O Si O O O O O Si O Hf O O O O Hf Hf Hf O O O O O Hf O Hf O Hf O O O O Hf Hf O O Hf O O O Hf Hf Hf O O O O Hf O O Hf O O Hf Hf O O O O O O O O Hf O Hf O O O O Hf O O O Hf Hf O Hf O O Hf O Be O O Be O O Be V V Be O O Be O O O O O V O O O V O O V O V Be O O O O", "tags": "010111000101001111101011001110110110000000100001010000011011101101010011221212221111212121112222121211121222112221121122122111121112122122211212111111111111111111111111111111111", "positions_angstrom": [[4.548, 9.423, 6.332], [9.981, 3.523, 9.305], [1.286, 8.733, 8.941], [0.755, 2.63, 9.731], [9.089, 0.108, 17.35], [8.972, 8.34, 19.484], [8.358, 1.677, 8.502], [8.595, 7.397, 7.795], [8.01, 4.345, 7.607], [4.346, 5.814, 10.241], [7.079, 8.586, 5.842], [0.574, 1.691, 11.015], [4.397, 6.359, 8.719], [4.321, 5.8, 7.222], [5.511, 8.347, 11.556], [5.098, 0.588, 10.938], [8.888, 8.177, 10.321], [9.03, 3.6, 11.747], [9.371, 5.14, 11.317], [0.946, 1.65, 8.484], [9.371, 7.129, 9.208], [2.76, 8.645, 8.253], [6.184, 1.193, 9.875], [4.81, 0.51, 16.779], [8.089, 6.135, 5.616], [7.242, 4.876, 6.263], [4.876, 9.484, 10.58], [3.63, 2.861, 9.799], [3.368, 10.411, 17.379], [6.336, 0.711, 5.36], [5.41, 6.808, 11.016], [2.947, 6.072, 11.002], [6.229, 2.314, 7.399], [4.582, 4.175, 10.143], [2.34, 4.824, 13.289], [0.662, 1.818, 6.873], [0.393, 9.435, 6.266], [3.767, 2.085, 8.334], [6.037, 2.273, 5.802], [2.039, 2.406, 6.297], [8.977, 3.139, 8.071], [6.831, 1.205, 8.4], [0.374, 0.125, 11.302], [0.237, 0.528, 5.967], [6.647, 10.227, 7.779], [4.456, 2.57, 5.661], [3.451, 2.866, 6.916], [8.608, 8.906, 11.722], [1.895, 8.942, 5.824], [1.801, 5.873, 12.118], [9.952, 2.892, 6.788], [6.951, 3.549, 5.29], [3.434, 4.455, 7.199], [9.718, 8.455, 5.673], [8.378, 7.651, 6.208], [3.82, 1.603, 10.789], [2.125, 3.464, 9.925], [3.227, 8.516, 6.679], [9.271, 10.365, 11.367], [0.489, 5.244, 11.463], [0.964, 10.45, 12.829], [3.613, 6.975, 6.352], [5.46, 0.607, 12.474], [8.08, 10.282, 15.036], [6.135, 9.835, 6.282], [8.986, 5.694, 9.83], [0.512, 7.299, 9.117], [3.18, 3.947, 16.034], [0.296, 9.447, 7.879], [5.799, 5.492, 6.656], [8.662, 2.976, 13.203], [1.203, 9.606, 10.322], [1.563, -0.045, 22.879], [5.398, 8.709, 22.399], [10.287, 7.855, 15.428], [0.195, -0.041, 24.351], [9.815, 5.488, 19.66], [9.4, 1.704, 23.979], [1.562, 6.955, 22.877], [9.4, 8.703, 23.981], [3.656, 5.213, 18.65], [1.32, 7.139, 20.69], [1.414, 9.075, 18.727], [6.62, 6.815, 20.71], [5.443, 6.958, 24.358], [2.626, 6.936, 19.165], [8.255, -0.046, 24.407], [5.3, 5.067, 20.188], [2.675, 1.705, 22.595], [7.882, 3.302, 17.977], [7.086, 1.733, 18.952], [4.1, 0.126, 20.04], [0.196, 6.958, 24.352], [8.255, 3.455, 24.406], [4.147, 8.703, 23.982], [6.812, 6.955, 22.884], [4.636, 8.404, 12.966], [0.148, 5.211, 22.394], [0.801, 8.686, 13.976], [7.923, 1.705, 22.595], [0.289, 0.196, 15.241], [9.491, 2.867, 19.096], [5.604, 1.712, 20.321], [1.562, 3.455, 22.878], [5.195, 8.556, 20.311], [8.254, 6.954, 24.408], [5.443, -0.043, 24.356], [7.924, 5.206, 22.594], [5.142, 7.758, 15.514], [0.298, 1.805, 20.123], [7.926, 8.704, 22.595], [5.444, 3.457, 24.358], [4.147, 5.204, 23.984], [6.119, 0.002, 17.499], [9.471, 0.22, 20.061], [4.148, 1.704, 23.984], [8.421, 8.225, 15.225], [4.118, 6.763, 20.592], [0.148, 8.709, 22.395], [5.397, 5.21, 22.4], [3.735, 8.526, 18.911], [0.195, 3.456, 24.35], [3.002, 3.456, 24.406], [4.27, 3.101, 19.756], [6.503, 8.452, 18.857], [7.74, 10.173, 18.837], [1.057, 3.611, 20.798], [6.812, -0.046, 22.884], [6.588, 10.335, 20.703], [6.5, 3.475, 20.862], [6.823, 5.019, 18.749], [3.003, -0.046, 24.406], [0.133, 8.96, 20.308], [0.148, 1.71, 22.393], [2.676, 8.705, 22.591], [7.017, 8.763, 11.971], [9.399, 5.205, 23.98], [6.811, 3.455, 22.884], [5.396, 1.71, 22.4], [3.105, 3.269, 18.098], [1.457, 0.005, 20.777], [3.002, 6.955, 24.405], [7.781, 6.886, 18.826], [2.675, 5.205, 22.593], [0.13, 4.864, 20.864], [2.003, 1.536, 18.838], [1.04, 6.429, 17.84], [9.431, 3.929, 15.612], [7.228, 2.372, 13.188], [1.843, 2.211, 14.167], [8.157, 5.643, 13.693], [1.978, 3.786, 14.653], [5.041, 3.66, 15.523], [5.905, 6.51, 14.95], [6.436, 3.54, 16.481], [8.924, 2.507, 16.295], [0.608, 1.176, 13.89], [7.348, 6.682, 14.506], [4.437, 2.085, 17.039], [0.52, 4.18, 15.318], [7.989, 7.582, 17.028], [5.201, 5.174, 14.79], [9.254, 0.774, 15.771], [9.324, 8.561, 13.16], [1.471, 7.281, 12.82], [9.179, 4.89, 17.041], [2.704, 10.29, 18.951], [1.181, 3.85, 18.009], [2.684, 8.771, 14.884], [4.321, 8.902, 14.592], [9.727, 1.918, 13.828], [10.556, 5.098, 18.1], [5.917, 1.745, 13.309], [4.805, 10.481, 15.226], [8.583, 6.069, 12.344], [4.959, 2.554, 14.307], [8.652, 4.28, 14.283]]}, "run_times": ["melt and quench of 2 cells with the learned potential PET-MAD, 64 runs (177 atoms): 2,160 to 5,797 s each on 4 vCPUs (AMD EPYC, Intel Xeon).", "r²SCAN relaxation, 128 runs (177 atoms): 133 to 955 s each on 16 vCPUs (AMD EPYC, Intel Xeon).", "HSE06 single point, 4 runs (177 atoms): 702 to 1,275 s each on 16 vCPUs (AMD EPYC, Intel Xeon)."]}